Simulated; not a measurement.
{"property": "migration barrier, by several methods", "host": "BN", "host_structure": "hexagonal", "defect": "interstitial C", "charge": 0, "unpaired_electrons": 2, "definition": "The highest point of the lowest path that was found on which the guest can travel without end in at least one direction, counted from the defect's lowest form (a form is a relaxed local minimum), at a fixed charge and spin. As for diffusion in equilibrium, the path needn't pass through that form, though a guest that starts there has to get out of it first. The guest may take a host atom's site while that atom stays beside it (within 3.3 Å for the lowest form, unless the path has a lower one, and about 4.7 Å on the way, or 0.3 Å more in the larger cell). It leaves out the energy to form the defect, and any trapping at others. That path is r²SCAN's, for travel within the (0 0 1) plane. A rough first look in r²SCAN tried the charges +4, +2, 0 and −2, and set aside +4, for which it had no lowest form that held its carriers. This one was taken as the lowest of the rest over part of the gap. It needn't be the stable one at a given Fermi level.", "in_every_method": "The structures are r²SCAN's, in fixed supercells on the host's measured lattice (Wyckoff, Crystal Structures, volume 1, 1963), and the other methods' values are at those. A method shares the doubts of those that it builds on. There is no zero-point, thermal or spin–orbit term, and the two functionals have no added dispersion term. The number of unpaired electrons is held.", "check_against_measurements": "Only the two functionals were set against measurements of anything like this defect. The search can miss a lower form or path, which no later method would mend, and a measured barrier can include trapping or be along a harder direction.", "methods": [{"method": "r²SCAN", "program": "dft", "how": "Plane-wave PAW DFT, on the host's measured lattice (Wyckoff, Crystal Structures, volume 1, 1963), with the supercell fixed and all atoms free, but for one far atom in each layer, whose two coordinates along the layer were fixed to keep the layers in register. Forms were relaxed from many starts and joined by climbing-image elastic bands, in r²SCAN at 420 eV, in 128 sites with one mean-value k-point. The search then went on from its low forms and hops in 432 sites with the Γ point. In all it took 235 relaxations and 175 bands in r²SCAN. r²SCAN's barrier is from single points on the deciding structures, at 520 eV with one mean-value k-point. Those runs were made earlier, and aren't among the times below.", "known_error": "It missed 10 loosely measured barriers of interstitials, most in nitrides, by 0.43 eV on average (at worst 1.15 too low).", "barrier_eV": 0.62}, {"method": "HSE06", "program": "dft", "how": "r²SCAN's value, plus the change from r²SCAN to HSE06 in self-consistent single points, in 128 sites at 520 eV with one mean-value k-point.", "known_error": "With its own structures it did about as well as r²SCAN on those.", "barrier_eV": 0.83}, {"method": "RPA+ on r²SCAN's orbitals", "program": "dft", "how": "r²SCAN's value, plus the change from r²SCAN to exact exchange with random-phase correlation and a local short-range correction, evaluated once on r²SCAN's orbitals. That is for the whole cell of 128 sites at 500 eV, without the cores' correlation, at the one k-point (½, ½, 0).", "known_error": "It wasn't checked on this sort of defect, and was no nearer than r²SCAN to other guests' measured barriers. Another k-point moved its change by up to 0.24 eV in a test with a small gap, and by 0.03 or less in four others.", "barrier_eV": 0.55, "each_run_with_its_scf": ["21.7 minutes on 32 vCPUs, with 25 GiB", "19.1 minutes on 32 vCPUs, with 25 GiB"]}, {"method": "RPA+ on HSE06's orbitals", "program": "dft", "how": "HSE06's value, plus the change from HSE06 to exact exchange with random-phase correlation and a local short-range correction, evaluated once on HSE06's orbitals. That is for the whole cell of 128 sites at 500 eV, without the cores' correlation, at the one k-point (½, ½, 0).", "known_error": "It wasn't checked on this sort of defect, and was no nearer than r²SCAN to other guests' measured barriers. Other k-points moved its change by up to 0.05 eV in five hops in Si and Ge.", "barrier_eV": 0.55, "each_run_with_its_scf": ["26.2 minutes on 32 vCPUs, with 30 GiB", "24.0 minutes on 32 vCPUs, with 30 GiB"]}, {"method": "CCSD(T) embedded in RPA+", "program": "dft", "how": "The value in RPA+ on HSE06's orbitals, plus the change when coupled cluster with singles, doubles and perturbative triples replaces it for 20 electrons on and around 1 C, 2 N and 4 B, in the same cell and at the same k-point. It keeps about 8 to 11 virtual natural orbitals for each occupied one, with an MP2 correction for more. The rest of the crystal stays in RPA+.", "known_error": "It wasn't checked on this sort of defect, and was no nearer than r²SCAN to other guests' measured barriers. A larger region or more virtual orbitals moved it by up to 0.03 eV in five simple closed-shell hops.", "barrier_eV": 0.63, "each_run_with_its_scf_and_rpa": ["43.5 minutes on 32 vCPUs, with 31 GiB", "49.7 minutes on 32 vCPUs, with 30 GiB"]}], "warnings_in_those_runs": {"correlation_precision": "With these settings, the correlated method runs partly below double precision."}, "structures": {"about": "r²SCAN's places in the smaller cell, in Å, of the atoms near the change, at the minimum and then at the saddle, where like atoms are paired by nearness. The saddle needn't lie beside the minimum, so the arrows needn't show a single hop, and an atom's periodic image may be nearer to the guest than the place that is shown. A star marks CCSD(T)'s region.", "unit_cell_ang": [[2.504, 0.0, 0.0], [-1.252, 2.169, 0.0], [0.0, 0.0, 6.661]], "supercell_ang": [[10.016, 0.0, 0.0], [-5.008, 8.674, 0.0], [0.0, 0.0, 13.322]], "atoms": ["C* 0.00 0.00 0.00 → 0.63 0.25 1.49", "N* 0.00 -0.73 1.14 → -0.03 -0.13 -0.43", "B* -1.34 0.67 -0.29 → -1.27 0.61 -0.34", "B* 0.00 -1.70 -0.02 → -0.01 -1.58 -0.34", "B* 1.34 0.67 -0.29 → 1.25 0.61 -0.12", "B* 0.00 -0.13 3.39 → 0.01 -0.11 3.10", "N* 1.25 0.60 3.34 → 1.28 0.63 3.41", "N 1.27 2.09 -0.37 → 1.25 2.07 -0.28", "N -1.27 2.09 -0.38 → -1.26 2.05 -0.27", "N -1.28 -2.31 -0.30 → -1.26 -2.29 -0.29", "N -2.53 -0.10 -0.29 → -2.52 -0.12 -0.29", "N 1.27 -2.31 -0.31 → 1.25 -2.28 -0.27", "N 2.53 -0.10 -0.29 → 2.52 -0.12 -0.28", "N 0.00 -1.58 3.57 → 0.00 -1.57 3.26", "N -1.25 0.60 3.34 → -1.26 0.62 3.26", "B 1.25 2.05 3.25 → 1.26 2.08 3.33", "B 2.50 -0.12 3.28 → 2.53 -0.11 3.33", "B 0.00 2.80 -0.35 → 0.00 2.78 -0.27", "B -2.51 -1.56 -0.28 → -2.51 -1.56 -0.27", "B 2.51 -1.56 -0.28 → 2.50 -1.56 -0.26", "B 1.25 -2.29 3.39 → 1.25 -2.28 3.25", "B -1.25 -2.29 3.39 → -1.25 -2.28 3.22", "B 0.00 -0.11 -3.54 → 0.00 -0.11 -3.54", "B -1.25 2.05 3.25 → -1.25 2.06 3.25", "N 0.00 2.77 3.21 → 0.00 2.78 3.26", "N 2.50 -1.57 3.29 → 2.51 -1.56 3.26"]}, "run_times": ["r²SCAN single point, in the DFT code, 2 runs (129 atoms): 14 to 16 s each on 16 vCPUs (AMD EPYC).", "HSE06 single point, in the DFT code, 2 runs (129 atoms): 69 to 70 s each on 16 vCPUs (AMD EPYC).", "RPA+ single point on r²SCAN's orbitals, in the DFT code, 2 runs (129 atoms): 1,150 to 1,305 s each on 32 vCPUs (AMD EPYC).", "RPA+ single point on HSE06's orbitals, in the DFT code, 2 runs (129 atoms): 1,441 to 1,575 s each on 32 vCPUs (AMD EPYC).", "CCSD(T) within RPA+ single point on HSE06's orbitals, in the DFT code, 2 runs (129 atoms): 2,611 to 2,983 s each on 32 vCPUs (AMD EPYC)."]}